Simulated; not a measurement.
{"series": "Dopants on 1.56% of the Si sites of 4H-SiC (7.6×10²⁰ cm⁻³)", "what_changes": "the dopant", "about": "These values are gathered from the members' own records, and the series may have further members that aren't given here. A pair of members is compared in the methods that have both. The methods disagree on it if two put it in opposite orders, each by more than any stated margin, and it's otherwise too close to tell if one is within that margin. Signs are counted likewise. A percentage is null where the mean size is within the margin. Agreement between methods doesn't show that they're right.", "quantities": [{"quantity": "free electrons for each dopant, with holes negative", "methods_and_checks": ["Plane-wave PAW calculations in VASP 6.6.1 (our patched build) of ordered supercells with the undoped lattice, on r²SCAN's structures (with rVV10 in a layered host), with no spin–orbit coupling. Our own script unfolds their bands onto the host's."], "members": [{"member": "Be", "note": "It takes the site Si 2b, beside 4 C (hexagonal). Another site or form lies close, and the other methods might prefer it. In HSE06, r²SCAN, TASK and LAK it has a moment. In HSE06, r²SCAN, TASK and LAK its carriers are neither clearly free nor clearly bound. In HSE06, r²SCAN, TASK and LAK a band edge isn't well defined."}, {"member": "B", "note": "It takes the site Si 2b, beside 4 C (hexagonal). Another site or form lies close, and the other methods might prefer it.", "HSE06": -1.0, "r²SCAN": -1.0, "TASK": -1.0, "LAK": -1.0}, {"member": "N", "note": "It takes the site Si 2a, beside 4 C (quasi-cubic). It lowers its site's symmetry to the point group m. Another site or form lies close, and the other methods might prefer it. In HSE06, r²SCAN, TASK and LAK it has a moment. In HSE06, r²SCAN, TASK and LAK a band edge isn't well defined.", "HSE06": 0.0, "r²SCAN": 0.0, "TASK": 0.0, "LAK": 0.0}, {"member": "O", "note": "It takes the site Si 2b, beside 4 C (hexagonal). It lowers its site's symmetry to the point group m. Another site or form lies close, and the other methods might prefer it. In HSE06, r²SCAN, TASK and LAK it has a moment. In HSE06, r²SCAN, TASK and LAK other states lie between the host's edges, so the cell's own gap is narrower.", "HSE06": 0.0, "r²SCAN": 0.0, "TASK": 0.0, "LAK": 0.0}, {"member": "Mg", "note": "It takes the site Si 2a, beside 4 C (quasi-cubic). Another site or form lies close, and the other methods might prefer it. In HSE06, r²SCAN, TASK and LAK it has a moment. In r²SCAN, TASK and LAK a band edge isn't well defined. In HSE06 other states lie between the host's edges, so the cell's own gap is narrower.", "HSE06": 0.0, "r²SCAN": 0.0, "TASK": 0.0, "LAK": 0.0}, {"member": "Al", "note": "It takes the site Si 2b, beside 4 C (hexagonal). Another site or form lies close, and the other methods might prefer it.", "HSE06": -1.0, "r²SCAN": -1.0, "TASK": -1.0, "LAK": -1.0}, {"member": "P", "note": "It takes the site Si 2a, beside 4 C (quasi-cubic). Another site or form lies close, and the other methods might prefer it.", "HSE06": 1.0, "r²SCAN": 1.0, "TASK": 1.0, "LAK": 1.0}, {"member": "S", "note": "It takes the site Si 2b, beside 4 C (hexagonal). It lowers its site's symmetry to the point group m. Another site or form lies close, and the other methods might prefer it. In r²SCAN and TASK a band edge isn't well defined. In HSE06 and LAK other states lie between the host's edges, so the cell's own gap is narrower.", "HSE06": 0.0, "r²SCAN": 0.0, "TASK": 0.0, "LAK": 0.0}, {"member": "Ti", "note": "It takes the site Si 2a, beside 4 C (quasi-cubic). Another site or form lies close, and the other methods might prefer it.", "HSE06": 0.0, "r²SCAN": 0.0, "TASK": 0.0, "LAK": 0.0}, {"member": "V", "note": "It takes the site Si 2a, beside 4 C (quasi-cubic). It lowers its site's symmetry to the point group m. Another site or form lies close, and the other methods might prefer it. In HSE06, r²SCAN, TASK and LAK it has a moment. In TASK a band edge isn't well defined. In HSE06, r²SCAN and LAK other states lie between the host's edges, so the cell's own gap is narrower.", "HSE06": 0.0, "r²SCAN": 0.0, "TASK": 0.0, "LAK": 0.0}, {"member": "Mn", "note": "It takes the site Si 2a, beside 4 C (quasi-cubic). Another site or form lies close, and the other methods might prefer it. In HSE06, r²SCAN, TASK and LAK it has a moment. In r²SCAN and LAK a band edge isn't well defined.", "HSE06": 0.0, "r²SCAN": 0.0, "TASK": 0.0, "LAK": 0.0}, {"member": "Zn", "note": "It takes the site Si 2b, beside 4 C (hexagonal). Another site or form lies close, and the other methods might prefer it. In HSE06, r²SCAN, TASK and LAK it has a moment. In HSE06, r²SCAN, TASK and LAK a band edge isn't well defined.", "HSE06": 0.0, "r²SCAN": 0.0, "TASK": 0.0, "LAK": 0.0}, {"member": "Ga", "note": "It takes the site Si 2b, beside 4 C (hexagonal). Another site or form lies close, and the other methods might prefer it.", "HSE06": -1.0, "r²SCAN": -1.0, "TASK": -1.0, "LAK": -1.0}, {"member": "Ge", "note": "It takes the site Si 2b, beside 4 C (hexagonal). Another site or form lies close, and the other methods might prefer it.", "HSE06": 0.0, "r²SCAN": 0.0, "TASK": 0.0, "LAK": 0.0}, {"member": "As", "note": "It takes the site Si 2a, beside 4 C (quasi-cubic). Another site or form lies close, and the other methods might prefer it.", "HSE06": 1.0, "r²SCAN": 1.0, "TASK": 1.0, "LAK": 1.0}, {"member": "Se", "note": "It takes the site Si 2a, beside 4 C (quasi-cubic). Another site or form lies close, and the other methods might prefer it. In HSE06, r²SCAN, TASK and LAK other states lie between the host's edges, so the cell's own gap is narrower.", "HSE06": 0.0, "r²SCAN": 0.0, "TASK": 0.0, "LAK": 0.0}, {"member": "Cd", "note": "It takes the site Si 2a, beside 4 C (quasi-cubic). Another site or form lies close, and the other methods might prefer it. In HSE06, r²SCAN, TASK and LAK it has a moment. In r²SCAN, TASK and LAK a band edge isn't well defined.", "HSE06": 0.0, "r²SCAN": 0.0, "TASK": 0.0, "LAK": 0.0}, {"member": "In", "note": "It takes the site Si 2b, beside 4 C (hexagonal). Another site or form lies close, and the other methods might prefer it. In HSE06 it has a moment. In HSE06, r²SCAN, TASK and LAK its carriers are neither clearly free nor clearly bound. In HSE06, r²SCAN, TASK and LAK a band edge isn't well defined."}, {"member": "Sn", "note": "It takes the site Si 2b, beside 4 C (hexagonal). Another site or form lies close, and the other methods might prefer it.", "HSE06": 0.0, "r²SCAN": 0.0, "TASK": 0.0, "LAK": 0.0}, {"member": "Sb", "note": "It takes the site Si 2b, beside 4 C (hexagonal). Another site or form lies close, and the other methods might prefer it.", "HSE06": 1.0, "r²SCAN": 1.0, "TASK": 1.0, "LAK": 1.0}, {"member": "Te", "note": "It takes the site Si 2b, beside 4 C (hexagonal). Another site or form lies close, and the other methods might prefer it. In HSE06, r²SCAN, TASK and LAK other states lie between the host's edges, so the cell's own gap is narrower.", "HSE06": 0.0, "r²SCAN": 0.0, "TASK": 0.0, "LAK": 0.0}, {"member": "Tl", "note": "It takes the site Si 2b, beside 4 C (hexagonal). Another site or form lies close, and the other methods might prefer it. In HSE06, r²SCAN, TASK and LAK it has a moment. In r²SCAN and TASK its carriers are neither clearly free nor clearly bound. In HSE06, r²SCAN, TASK and LAK a band edge isn't well defined.", "HSE06": 0.0, "LAK": 0.0}, {"member": "Pb", "note": "It takes the site Si 2b, beside 4 C (hexagonal). Another site or form lies close, and the other methods might prefer it.", "HSE06": 0.0, "r²SCAN": 0.0, "TASK": 0.0, "LAK": 0.0}, {"member": "Bi", "note": "It takes the site Si 2a, beside 4 C (quasi-cubic). Another site or form lies close, and the other methods might prefer it. In HSE06 it has a moment. In r²SCAN its carriers are neither clearly free nor clearly bound. In r²SCAN a band edge isn't well defined. In HSE06 other states lie between the host's edges, so the cell's own gap is narrower.", "HSE06": 0.0, "TASK": 0.0, "LAK": 0.0}], "agreement": {"margin": 0.15, "all methods": {"on_each_member's_sign": {"agree": 6, "disagree": 0, "too_close_to_tell": 16}, "on_each_pair's_order": {"agree": 105, "disagree": 0, "too_close_to_tell": 126}}, "LAK against HSE06": {"on_each_member's_sign": {"agree": 6, "disagree": 0, "too_close_to_tell": 16}, "on_each_pair's_order": {"agree": 105, "disagree": 0, "too_close_to_tell": 126}, "mean_difference": 0.0, "mean_absolute_difference_as_percent_of_the_mean_size": 0.0, "mean_absolute_difference_in_changes_between_members_as_percent_of_their_mean_size": 0.0}, "TASK against HSE06": {"on_each_member's_sign": {"agree": 6, "disagree": 0, "too_close_to_tell": 15}, "on_each_pair's_order": {"agree": 99, "disagree": 0, "too_close_to_tell": 111}, "mean_difference": 0.0, "mean_absolute_difference_as_percent_of_the_mean_size": 0.0, "mean_absolute_difference_in_changes_between_members_as_percent_of_their_mean_size": 0.0}, "r²SCAN against HSE06": {"on_each_member's_sign": {"agree": 6, "disagree": 0, "too_close_to_tell": 14}, "on_each_pair's_order": {"agree": 93, "disagree": 0, "too_close_to_tell": 97}, "mean_difference": 0.0, "mean_absolute_difference_as_percent_of_the_mean_size": 0.0, "mean_absolute_difference_in_changes_between_members_as_percent_of_their_mean_size": 0.0}}}, {"quantity": "the gap between the cell's own filled and empty bands, at the undoped lattice, in eV", "methods_and_checks": ["Plane-wave PAW calculations in VASP 6.6.1 (our patched build) of ordered supercells with the undoped lattice, on r²SCAN's structures (with rVV10 in a layered host), with no spin–orbit coupling. Our own script unfolds their bands onto the host's. It's over the k-points that were run, and counts the dopant's own bands. It's negative where they overlap, and isn't given where the carriers are clearly free or a band is partly filled."], "members": [{"member": "Be", "note": "It takes the site Si 2b, beside 4 C (hexagonal). Another site or form lies close, and the other methods might prefer it. In HSE06, r²SCAN, TASK and LAK it has a moment. In HSE06, r²SCAN, TASK and LAK its carriers are neither clearly free nor clearly bound. In HSE06, r²SCAN, TASK and LAK a band edge isn't well defined.", "HSE06": 0.198}, {"member": "B", "note": "It takes the site Si 2b, beside 4 C (hexagonal). Another site or form lies close, and the other methods might prefer it."}, {"member": "N", "note": "It takes the site Si 2a, beside 4 C (quasi-cubic). It lowers its site's symmetry to the point group m. Another site or form lies close, and the other methods might prefer it. In HSE06, r²SCAN, TASK and LAK it has a moment. In HSE06, r²SCAN, TASK and LAK a band edge isn't well defined.", "HSE06": 1.436, "r²SCAN": 0.822, "TASK": 0.854, "LAK": 0.988}, {"member": "O", "note": "It takes the site Si 2b, beside 4 C (hexagonal). It lowers its site's symmetry to the point group m. Another site or form lies close, and the other methods might prefer it. In HSE06, r²SCAN, TASK and LAK it has a moment. In HSE06, r²SCAN, TASK and LAK other states lie between the host's edges, so the cell's own gap is narrower.", "HSE06": 1.578, "r²SCAN": 0.892, "TASK": 1.017, "LAK": 1.158}, {"member": "Mg", "note": "It takes the site Si 2a, beside 4 C (quasi-cubic). Another site or form lies close, and the other methods might prefer it. In HSE06, r²SCAN, TASK and LAK it has a moment. In r²SCAN, TASK and LAK a band edge isn't well defined. In HSE06 other states lie between the host's edges, so the cell's own gap is narrower.", "HSE06": 0.002}, {"member": "Al", "note": "It takes the site Si 2b, beside 4 C (hexagonal). Another site or form lies close, and the other methods might prefer it."}, {"member": "P", "note": "It takes the site Si 2a, beside 4 C (quasi-cubic). Another site or form lies close, and the other methods might prefer it."}, {"member": "S", "note": "It takes the site Si 2b, beside 4 C (hexagonal). It lowers its site's symmetry to the point group m. Another site or form lies close, and the other methods might prefer it. In r²SCAN and TASK a band edge isn't well defined. In HSE06 and LAK other states lie between the host's edges, so the cell's own gap is narrower.", "HSE06": 1.712, "r²SCAN": 1.194, "TASK": 1.454, "LAK": 1.431}, {"member": "Ti", "note": "It takes the site Si 2a, beside 4 C (quasi-cubic). Another site or form lies close, and the other methods might prefer it.", "HSE06": 3.102, "r²SCAN": 2.569, "TASK": 2.91, "LAK": 2.934}, {"member": "V", "note": "It takes the site Si 2a, beside 4 C (quasi-cubic). It lowers its site's symmetry to the point group m. Another site or form lies close, and the other methods might prefer it. In HSE06, r²SCAN, TASK and LAK it has a moment. In TASK a band edge isn't well defined. In HSE06, r²SCAN and LAK other states lie between the host's edges, so the cell's own gap is narrower.", "HSE06": 2.406, "r²SCAN": 0.588, "TASK": 0.591, "LAK": 0.859}, {"member": "Mn", "note": "It takes the site Si 2a, beside 4 C (quasi-cubic). Another site or form lies close, and the other methods might prefer it. In HSE06, r²SCAN, TASK and LAK it has a moment. In r²SCAN and LAK a band edge isn't well defined."}, {"member": "Zn", "note": "It takes the site Si 2b, beside 4 C (hexagonal). Another site or form lies close, and the other methods might prefer it. In HSE06, r²SCAN, TASK and LAK it has a moment. In HSE06, r²SCAN, TASK and LAK a band edge isn't well defined."}, {"member": "Ga", "note": "It takes the site Si 2b, beside 4 C (hexagonal). Another site or form lies close, and the other methods might prefer it."}, {"member": "Ge", "note": "It takes the site Si 2b, beside 4 C (hexagonal). Another site or form lies close, and the other methods might prefer it.", "HSE06": 3.135, "r²SCAN": 2.604, "TASK": 2.955, "LAK": 3.006}, {"member": "As", "note": "It takes the site Si 2a, beside 4 C (quasi-cubic). Another site or form lies close, and the other methods might prefer it."}, {"member": "Se", "note": "It takes the site Si 2a, beside 4 C (quasi-cubic). Another site or form lies close, and the other methods might prefer it. In HSE06, r²SCAN, TASK and LAK other states lie between the host's edges, so the cell's own gap is narrower.", "HSE06": 0.874, "r²SCAN": 0.496, "TASK": 0.617, "LAK": 0.621}, {"member": "Cd", "note": "It takes the site Si 2a, beside 4 C (quasi-cubic). Another site or form lies close, and the other methods might prefer it. In HSE06, r²SCAN, TASK and LAK it has a moment. In r²SCAN, TASK and LAK a band edge isn't well defined."}, {"member": "In", "note": "It takes the site Si 2b, beside 4 C (hexagonal). Another site or form lies close, and the other methods might prefer it. In HSE06 it has a moment. In HSE06, r²SCAN, TASK and LAK its carriers are neither clearly free nor clearly bound. In HSE06, r²SCAN, TASK and LAK a band edge isn't well defined."}, {"member": "Sn", "note": "It takes the site Si 2b, beside 4 C (hexagonal). Another site or form lies close, and the other methods might prefer it.", "HSE06": 3.116, "r²SCAN": 2.586, "TASK": 2.936, "LAK": 2.981}, {"member": "Sb", "note": "It takes the site Si 2b, beside 4 C (hexagonal). Another site or form lies close, and the other methods might prefer it."}, {"member": "Te", "note": "It takes the site Si 2b, beside 4 C (hexagonal). Another site or form lies close, and the other methods might prefer it. In HSE06, r²SCAN, TASK and LAK other states lie between the host's edges, so the cell's own gap is narrower.", "HSE06": 1.013, "r²SCAN": 0.653, "TASK": 0.859, "LAK": 0.889}, {"member": "Tl", "note": "It takes the site Si 2b, beside 4 C (hexagonal). Another site or form lies close, and the other methods might prefer it. In HSE06, r²SCAN, TASK and LAK it has a moment. In r²SCAN and TASK its carriers are neither clearly free nor clearly bound. In HSE06, r²SCAN, TASK and LAK a band edge isn't well defined."}, {"member": "Pb", "note": "It takes the site Si 2b, beside 4 C (hexagonal). Another site or form lies close, and the other methods might prefer it.", "HSE06": 3.09, "r²SCAN": 2.562, "TASK": 2.913, "LAK": 2.949}, {"member": "Bi", "note": "It takes the site Si 2a, beside 4 C (quasi-cubic). Another site or form lies close, and the other methods might prefer it. In HSE06 it has a moment. In r²SCAN its carriers are neither clearly free nor clearly bound. In r²SCAN a band edge isn't well defined. In HSE06 other states lie between the host's edges, so the cell's own gap is narrower.", "HSE06": 0.008}], "agreement": {"margin": 0.01, "all methods": {"on_each_member's_sign": {"agree": 10, "disagree": 0}, "on_each_pair's_order": {"agree": 38, "disagree": 6, "too_close_to_tell": 1}}, "r²SCAN against HSE06": {"on_each_member's_sign": {"agree": 10, "disagree": 0}, "on_each_pair's_order": {"agree": 40, "disagree": 4, "too_close_to_tell": 1}, "mean_difference": -0.65, "mean_absolute_difference_as_percent_of_the_mean_size": 30.3, "mean_absolute_difference_in_changes_between_members_as_percent_of_their_mean_size": 32.4}, "TASK against HSE06": {"on_each_member's_sign": {"agree": 10, "disagree": 0}, "on_each_pair's_order": {"agree": 38, "disagree": 5, "too_close_to_tell": 2}, "mean_difference": -0.436, "mean_absolute_difference_as_percent_of_the_mean_size": 20.3, "mean_absolute_difference_in_changes_between_members_as_percent_of_their_mean_size": 41.1}, "LAK against HSE06": {"on_each_member's_sign": {"agree": 10, "disagree": 0}, "on_each_pair's_order": {"agree": 40, "disagree": 5}, "mean_difference": -0.365, "mean_absolute_difference_as_percent_of_the_mean_size": 17.0, "mean_absolute_difference_in_changes_between_members_as_percent_of_their_mean_size": 34.9}}}, {"quantity": "the change in the gap between the host's band edges, at the undoped lattice, in eV", "methods_and_checks": ["Plane-wave PAW calculations in VASP 6.6.1 (our patched build) of ordered supercells with the undoped lattice, on r²SCAN's structures (with rVV10 in a layered host), with no spin–orbit coupling. Our own script unfolds their bands onto the host's. None of these functionals has the carriers' dynamical screening, which narrows a real doped crystal's gap, and only the hybrid has part of their exchange. The gap's narrowing by carriers missed our check: for Si in β-Ga₂O₃ and Zn in GaAs, HSE06 gave only about 12% of that inferred from measurements, and the meta-GGAs about 5%. For 11 isovalent dopants in tetrahedral hosts and In₂O₃, HSE06's change of gap, with the lattice free, always had the measured sign, and a median error of 0.02 eV, or 18% (15 to 34% in the meta-GGAs). It missed our check on the differences between one host's dopants. The array's shape matters. For 147 dopants in two shapes of cell, scaled to one concentration, r²SCAN's change of gap differed by a median of 0.012 eV (28% of it), and for one in ten by over 0.04 eV, or more than its own size. The edges are the host's own, at Γ and at M, and each is the mean of any states that the dopant splits, at one k-point of the cell. Its own states, a split-off one or another valley may lie further into the gap."], "members": [{"member": "Be", "note": "It takes the site Si 2b, beside 4 C (hexagonal). Another site or form lies close, and the other methods might prefer it. In HSE06, r²SCAN, TASK and LAK it has a moment. In HSE06, r²SCAN, TASK and LAK its carriers are neither clearly free nor clearly bound. In HSE06, r²SCAN, TASK and LAK a band edge isn't well defined."}, {"member": "B", "note": "It takes the site Si 2b, beside 4 C (hexagonal). Another site or form lies close, and the other methods might prefer it.", "HSE06": -0.078, "r²SCAN": -0.035, "TASK": -0.041, "LAK": -0.04}, {"member": "N", "note": "It takes the site Si 2a, beside 4 C (quasi-cubic). It lowers its site's symmetry to the point group m. Another site or form lies close, and the other methods might prefer it. In HSE06, r²SCAN, TASK and LAK it has a moment. In HSE06, r²SCAN, TASK and LAK a band edge isn't well defined."}, {"member": "O", "note": "It takes the site Si 2b, beside 4 C (hexagonal). It lowers its site's symmetry to the point group m. Another site or form lies close, and the other methods might prefer it. In HSE06, r²SCAN, TASK and LAK it has a moment. In HSE06, r²SCAN, TASK and LAK other states lie between the host's edges, so the cell's own gap is narrower.", "HSE06": 0.015, "r²SCAN": 0.002, "TASK": 0.001, "LAK": -0.012}, {"member": "Mg", "note": "It takes the site Si 2a, beside 4 C (quasi-cubic). Another site or form lies close, and the other methods might prefer it. In HSE06, r²SCAN, TASK and LAK it has a moment. In r²SCAN, TASK and LAK a band edge isn't well defined. In HSE06 other states lie between the host's edges, so the cell's own gap is narrower.", "HSE06": 0.064}, {"member": "Al", "note": "It takes the site Si 2b, beside 4 C (hexagonal). Another site or form lies close, and the other methods might prefer it.", "HSE06": -0.068, "r²SCAN": -0.024, "TASK": -0.023, "LAK": -0.029}, {"member": "P", "note": "It takes the site Si 2a, beside 4 C (quasi-cubic). Another site or form lies close, and the other methods might prefer it.", "HSE06": -0.034, "r²SCAN": -0.022, "TASK": -0.036, "LAK": -0.037}, {"member": "S", "note": "It takes the site Si 2b, beside 4 C (hexagonal). It lowers its site's symmetry to the point group m. Another site or form lies close, and the other methods might prefer it. In r²SCAN and TASK a band edge isn't well defined. In HSE06 and LAK other states lie between the host's edges, so the cell's own gap is narrower.", "HSE06": -0.059, "LAK": -0.041}, {"member": "Ti", "note": "It takes the site Si 2a, beside 4 C (quasi-cubic). Another site or form lies close, and the other methods might prefer it.", "HSE06": -0.002, "r²SCAN": -0.004, "TASK": -0.01, "LAK": -0.032}, {"member": "V", "note": "It takes the site Si 2a, beside 4 C (quasi-cubic). It lowers its site's symmetry to the point group m. Another site or form lies close, and the other methods might prefer it. In HSE06, r²SCAN, TASK and LAK it has a moment. In TASK a band edge isn't well defined. In HSE06, r²SCAN and LAK other states lie between the host's edges, so the cell's own gap is narrower.", "HSE06": 0.002, "r²SCAN": 0.002, "LAK": 0.009}, {"member": "Mn", "note": "It takes the site Si 2a, beside 4 C (quasi-cubic). Another site or form lies close, and the other methods might prefer it. In HSE06, r²SCAN, TASK and LAK it has a moment. In r²SCAN and LAK a band edge isn't well defined.", "HSE06": 0.073, "TASK": 0.064}, {"member": "Zn", "note": "It takes the site Si 2b, beside 4 C (hexagonal). Another site or form lies close, and the other methods might prefer it. In HSE06, r²SCAN, TASK and LAK it has a moment. In HSE06, r²SCAN, TASK and LAK a band edge isn't well defined."}, {"member": "Ga", "note": "It takes the site Si 2b, beside 4 C (hexagonal). Another site or form lies close, and the other methods might prefer it.", "HSE06": -0.088, "r²SCAN": -0.041, "TASK": -0.042, "LAK": -0.052}, {"member": "Ge", "note": "It takes the site Si 2b, beside 4 C (hexagonal). Another site or form lies close, and the other methods might prefer it.", "HSE06": 0.006, "r²SCAN": 0.006, "TASK": 0.007, "LAK": 0.006}, {"member": "As", "note": "It takes the site Si 2a, beside 4 C (quasi-cubic). Another site or form lies close, and the other methods might prefer it.", "HSE06": -0.044, "r²SCAN": -0.031, "TASK": -0.044, "LAK": -0.044}, {"member": "Se", "note": "It takes the site Si 2a, beside 4 C (quasi-cubic). Another site or form lies close, and the other methods might prefer it. In HSE06, r²SCAN, TASK and LAK other states lie between the host's edges, so the cell's own gap is narrower.", "HSE06": -0.087, "r²SCAN": -0.092, "TASK": -0.109, "LAK": -0.118}, {"member": "Cd", "note": "It takes the site Si 2a, beside 4 C (quasi-cubic). Another site or form lies close, and the other methods might prefer it. In HSE06, r²SCAN, TASK and LAK it has a moment. In r²SCAN, TASK and LAK a band edge isn't well defined.", "HSE06": 0.011}, {"member": "In", "note": "It takes the site Si 2b, beside 4 C (hexagonal). Another site or form lies close, and the other methods might prefer it. In HSE06 it has a moment. In HSE06, r²SCAN, TASK and LAK its carriers are neither clearly free nor clearly bound. In HSE06, r²SCAN, TASK and LAK a band edge isn't well defined."}, {"member": "Sn", "note": "It takes the site Si 2b, beside 4 C (hexagonal). Another site or form lies close, and the other methods might prefer it.", "HSE06": -0.004, "r²SCAN": -0.003, "TASK": -0.003, "LAK": -0.012}, {"member": "Sb", "note": "It takes the site Si 2b, beside 4 C (hexagonal). Another site or form lies close, and the other methods might prefer it.", "HSE06": -0.047, "r²SCAN": -0.029, "TASK": -0.041, "LAK": -0.046}, {"member": "Te", "note": "It takes the site Si 2b, beside 4 C (hexagonal). Another site or form lies close, and the other methods might prefer it. In HSE06, r²SCAN, TASK and LAK other states lie between the host's edges, so the cell's own gap is narrower.", "HSE06": 0.01, "r²SCAN": 0.01, "TASK": 0.017, "LAK": 0.006}, {"member": "Tl", "note": "It takes the site Si 2b, beside 4 C (hexagonal). Another site or form lies close, and the other methods might prefer it. In HSE06, r²SCAN, TASK and LAK it has a moment. In r²SCAN and TASK its carriers are neither clearly free nor clearly bound. In HSE06, r²SCAN, TASK and LAK a band edge isn't well defined."}, {"member": "Pb", "note": "It takes the site Si 2b, beside 4 C (hexagonal). Another site or form lies close, and the other methods might prefer it.", "HSE06": -0.017, "r²SCAN": -0.013, "TASK": -0.012, "LAK": -0.029}, {"member": "Bi", "note": "It takes the site Si 2a, beside 4 C (quasi-cubic). Another site or form lies close, and the other methods might prefer it. In HSE06 it has a moment. In r²SCAN its carriers are neither clearly free nor clearly bound. In r²SCAN a band edge isn't well defined. In HSE06 other states lie between the host's edges, so the cell's own gap is narrower.", "HSE06": -0.016, "TASK": -0.006, "LAK": -0.019}], "agreement": {"margin": 0.01, "all methods": {"on_each_member's_sign": {"agree": 10, "disagree": 1, "too_close_to_tell": 6}, "on_each_pair's_order": {"agree": 87, "disagree": 5, "too_close_to_tell": 42}}, "LAK against HSE06": {"on_each_member's_sign": {"agree": 10, "disagree": 1, "too_close_to_tell": 5}, "on_each_pair's_order": {"agree": 76, "disagree": 4, "too_close_to_tell": 40}, "mean_difference": 0.00131, "mean_absolute_difference_as_percent_of_the_mean_size": 44.5, "mean_absolute_difference_in_changes_between_members_as_percent_of_their_mean_size": 59.9}, "TASK against HSE06": {"on_each_member's_sign": {"agree": 9, "disagree": 0, "too_close_to_tell": 6}, "on_each_pair's_order": {"agree": 76, "disagree": 3, "too_close_to_tell": 26}, "mean_difference": 0.00687, "mean_absolute_difference_as_percent_of_the_mean_size": 36.2, "mean_absolute_difference_in_changes_between_members_as_percent_of_their_mean_size": 43.4}, "r²SCAN against HSE06": {"on_each_member's_sign": {"agree": 8, "disagree": 0, "too_close_to_tell": 6}, "on_each_pair's_order": {"agree": 62, "disagree": 0, "too_close_to_tell": 29}, "mean_difference": 0.0116, "mean_absolute_difference_as_percent_of_the_mean_size": 40.2, "mean_absolute_difference_in_changes_between_members_as_percent_of_their_mean_size": 48.7}}}, {"quantity": "the change in the gap once the lattice is free, in eV", "methods_and_checks": ["Plane-wave PAW calculations in VASP 6.6.1 (our patched build) of ordered supercells with the undoped lattice, on r²SCAN's structures (with rVV10 in a layered host), with no spin–orbit coupling. Our own script unfolds their bands onto the host's. None of these functionals has the carriers' dynamical screening, which narrows a real doped crystal's gap, and only the hybrid has part of their exchange. The gap's narrowing by carriers missed our check: for Si in β-Ga₂O₃ and Zn in GaAs, HSE06 gave only about 12% of that inferred from measurements, and the meta-GGAs about 5%. For 11 isovalent dopants in tetrahedral hosts and In₂O₃, HSE06's change of gap, with the lattice free, always had the measured sign, and a median error of 0.02 eV, or 18% (15 to 34% in the meta-GGAs). It missed our check on the differences between one host's dopants. The array's shape matters. For 147 dopants in two shapes of cell, scaled to one concentration, r²SCAN's change of gap differed by a median of 0.012 eV (28% of it), and for one in ten by over 0.04 eV, or more than its own size. The edges are the host's own, at Γ and at M, and each is the mean of any states that the dopant splits, at one k-point of the cell. Its own states, a split-off one or another valley may lie further into the gap. To that is added the undoped host's change of gap, in r²SCAN, under the strain that would free the doped cell."], "members": [{"member": "Be", "note": "It takes the site Si 2b, beside 4 C (hexagonal). Another site or form lies close, and the other methods might prefer it. In HSE06, r²SCAN, TASK and LAK it has a moment. In HSE06, r²SCAN, TASK and LAK its carriers are neither clearly free nor clearly bound. In HSE06, r²SCAN, TASK and LAK a band edge isn't well defined."}, {"member": "B", "note": "It takes the site Si 2b, beside 4 C (hexagonal). Another site or form lies close, and the other methods might prefer it.", "HSE06": -0.079, "r²SCAN": -0.036, "TASK": -0.042, "LAK": -0.041}, {"member": "N", "note": "It takes the site Si 2a, beside 4 C (quasi-cubic). It lowers its site's symmetry to the point group m. Another site or form lies close, and the other methods might prefer it. In HSE06, r²SCAN, TASK and LAK it has a moment. In HSE06, r²SCAN, TASK and LAK a band edge isn't well defined."}, {"member": "O", "note": "It takes the site Si 2b, beside 4 C (hexagonal). It lowers its site's symmetry to the point group m. Another site or form lies close, and the other methods might prefer it. In HSE06, r²SCAN, TASK and LAK it has a moment. In HSE06, r²SCAN, TASK and LAK other states lie between the host's edges, so the cell's own gap is narrower.", "HSE06": 0.03, "r²SCAN": 0.017, "TASK": 0.016, "LAK": 0.003}, {"member": "Mg", "note": "It takes the site Si 2a, beside 4 C (quasi-cubic). Another site or form lies close, and the other methods might prefer it. In HSE06, r²SCAN, TASK and LAK it has a moment. In r²SCAN, TASK and LAK a band edge isn't well defined. In HSE06 other states lie between the host's edges, so the cell's own gap is narrower.", "HSE06": 0.062}, {"member": "Al", "note": "It takes the site Si 2b, beside 4 C (hexagonal). Another site or form lies close, and the other methods might prefer it.", "HSE06": -0.073, "r²SCAN": -0.029, "TASK": -0.028, "LAK": -0.034}, {"member": "P", "note": "It takes the site Si 2a, beside 4 C (quasi-cubic). Another site or form lies close, and the other methods might prefer it.", "HSE06": -0.034, "r²SCAN": -0.022, "TASK": -0.035, "LAK": -0.036}, {"member": "S", "note": "It takes the site Si 2b, beside 4 C (hexagonal). It lowers its site's symmetry to the point group m. Another site or form lies close, and the other methods might prefer it. In r²SCAN and TASK a band edge isn't well defined. In HSE06 and LAK other states lie between the host's edges, so the cell's own gap is narrower.", "HSE06": -0.053, "LAK": -0.035}, {"member": "Ti", "note": "It takes the site Si 2a, beside 4 C (quasi-cubic). Another site or form lies close, and the other methods might prefer it.", "HSE06": 0.001, "r²SCAN": -0.001, "TASK": -0.007, "LAK": -0.029}, {"member": "V", "note": "It takes the site Si 2a, beside 4 C (quasi-cubic). It lowers its site's symmetry to the point group m. Another site or form lies close, and the other methods might prefer it. In HSE06, r²SCAN, TASK and LAK it has a moment. In TASK a band edge isn't well defined. In HSE06, r²SCAN and LAK other states lie between the host's edges, so the cell's own gap is narrower.", "HSE06": 0.005, "r²SCAN": 0.005, "LAK": 0.012}, {"member": "Mn", "note": "It takes the site Si 2a, beside 4 C (quasi-cubic). Another site or form lies close, and the other methods might prefer it. In HSE06, r²SCAN, TASK and LAK it has a moment. In r²SCAN and LAK a band edge isn't well defined.", "HSE06": 0.079, "TASK": 0.07}, {"member": "Zn", "note": "It takes the site Si 2b, beside 4 C (hexagonal). Another site or form lies close, and the other methods might prefer it. In HSE06, r²SCAN, TASK and LAK it has a moment. In HSE06, r²SCAN, TASK and LAK a band edge isn't well defined."}, {"member": "Ga", "note": "It takes the site Si 2b, beside 4 C (hexagonal). Another site or form lies close, and the other methods might prefer it.", "HSE06": -0.093, "r²SCAN": -0.047, "TASK": -0.048, "LAK": -0.058}, {"member": "Ge", "note": "It takes the site Si 2b, beside 4 C (hexagonal). Another site or form lies close, and the other methods might prefer it.", "HSE06": 0.005, "r²SCAN": 0.005, "TASK": 0.006, "LAK": 0.005}, {"member": "As", "note": "It takes the site Si 2a, beside 4 C (quasi-cubic). Another site or form lies close, and the other methods might prefer it.", "HSE06": -0.045, "r²SCAN": -0.032, "TASK": -0.045, "LAK": -0.045}, {"member": "Se", "note": "It takes the site Si 2a, beside 4 C (quasi-cubic). Another site or form lies close, and the other methods might prefer it. In HSE06, r²SCAN, TASK and LAK other states lie between the host's edges, so the cell's own gap is narrower.", "HSE06": -0.079, "r²SCAN": -0.083, "TASK": -0.1, "LAK": -0.109}, {"member": "Cd", "note": "It takes the site Si 2a, beside 4 C (quasi-cubic). Another site or form lies close, and the other methods might prefer it. In HSE06, r²SCAN, TASK and LAK it has a moment. In r²SCAN, TASK and LAK a band edge isn't well defined.", "HSE06": 0.004}, {"member": "In", "note": "It takes the site Si 2b, beside 4 C (hexagonal). Another site or form lies close, and the other methods might prefer it. In HSE06 it has a moment. In HSE06, r²SCAN, TASK and LAK its carriers are neither clearly free nor clearly bound. In HSE06, r²SCAN, TASK and LAK a band edge isn't well defined."}, {"member": "Sn", "note": "It takes the site Si 2b, beside 4 C (hexagonal). Another site or form lies close, and the other methods might prefer it.", "HSE06": -0.007, "r²SCAN": -0.006, "TASK": -0.006, "LAK": -0.015}, {"member": "Sb", "note": "It takes the site Si 2b, beside 4 C (hexagonal). Another site or form lies close, and the other methods might prefer it.", "HSE06": -0.052, "r²SCAN": -0.034, "TASK": -0.045, "LAK": -0.05}, {"member": "Te", "note": "It takes the site Si 2b, beside 4 C (hexagonal). Another site or form lies close, and the other methods might prefer it. In HSE06, r²SCAN, TASK and LAK other states lie between the host's edges, so the cell's own gap is narrower.", "HSE06": 0.026, "r²SCAN": 0.026, "TASK": 0.033, "LAK": 0.022}, {"member": "Tl", "note": "It takes the site Si 2b, beside 4 C (hexagonal). Another site or form lies close, and the other methods might prefer it. In HSE06, r²SCAN, TASK and LAK it has a moment. In r²SCAN and TASK its carriers are neither clearly free nor clearly bound. In HSE06, r²SCAN, TASK and LAK a band edge isn't well defined."}, {"member": "Pb", "note": "It takes the site Si 2b, beside 4 C (hexagonal). Another site or form lies close, and the other methods might prefer it.", "HSE06": -0.021, "r²SCAN": -0.018, "TASK": -0.016, "LAK": -0.033}, {"member": "Bi", "note": "It takes the site Si 2a, beside 4 C (quasi-cubic). Another site or form lies close, and the other methods might prefer it. In HSE06 it has a moment. In r²SCAN its carriers are neither clearly free nor clearly bound. In r²SCAN a band edge isn't well defined. In HSE06 other states lie between the host's edges, so the cell's own gap is narrower.", "HSE06": -0.023, "TASK": -0.013, "LAK": -0.026}], "agreement": {"margin": 0.01, "all methods": {"on_each_member's_sign": {"agree": 12, "disagree": 0, "too_close_to_tell": 5}, "on_each_pair's_order": {"agree": 90, "disagree": 3, "too_close_to_tell": 41}}, "LAK against HSE06": {"on_each_member's_sign": {"agree": 11, "disagree": 0, "too_close_to_tell": 5}, "on_each_pair's_order": {"agree": 81, "disagree": 3, "too_close_to_tell": 36}, "mean_difference": 0.00144, "mean_absolute_difference_as_percent_of_the_mean_size": 40.7, "mean_absolute_difference_in_changes_between_members_as_percent_of_their_mean_size": 54.6}, "TASK against HSE06": {"on_each_member's_sign": {"agree": 12, "disagree": 0, "too_close_to_tell": 3}, "on_each_pair's_order": {"agree": 80, "disagree": 3, "too_close_to_tell": 22}, "mean_difference": 0.007, "mean_absolute_difference_as_percent_of_the_mean_size": 32.6, "mean_absolute_difference_in_changes_between_members_as_percent_of_their_mean_size": 39.4}, "r²SCAN against HSE06": {"on_each_member's_sign": {"agree": 10, "disagree": 0, "too_close_to_tell": 4}, "on_each_pair's_order": {"agree": 74, "disagree": 1, "too_close_to_tell": 16}, "mean_difference": 0.0115, "mean_absolute_difference_as_percent_of_the_mean_size": 36.2, "mean_absolute_difference_in_changes_between_members_as_percent_of_their_mean_size": 43.4}}}, {"quantity": "the lattice's mean linear strain over the dopants' density, in Å³", "methods_and_checks": ["r²SCAN in VASP 6.6.1 (our patched build): the stress of an ordered supercell, relaxed at the undoped lattice, over the host's stiffness. Against measured lattices, for 17 dopants in Si, Ge, diamond, GaAs, GaSb and two oxides, the median error in the strain over the dopants' density was 0.25 Å³, or 9%, with every sign right, which passed our check. In those oxides, Nb's in SrTiO₃ was 1% too large, and Sn's in In₂O₃ 37% too small. It has no layered host."], "members": [{"member": "Be", "note": "It takes the site Si 2b, beside 4 C (hexagonal). Another site or form lies close, and the other methods might prefer it. In HSE06, r²SCAN, TASK and LAK it has a moment. In HSE06, r²SCAN, TASK and LAK its carriers are neither clearly free nor clearly bound. In HSE06, r²SCAN, TASK and LAK a band edge isn't well defined.", "r²SCAN": -0.29}, {"member": "B", "note": "It takes the site Si 2b, beside 4 C (hexagonal). Another site or form lies close, and the other methods might prefer it.", "r²SCAN": -2.09}, {"member": "N", "note": "It takes the site Si 2a, beside 4 C (quasi-cubic). It lowers its site's symmetry to the point group m. Another site or form lies close, and the other methods might prefer it. In HSE06, r²SCAN, TASK and LAK it has a moment. In HSE06, r²SCAN, TASK and LAK a band edge isn't well defined.", "r²SCAN": -1.81}, {"member": "O", "note": "It takes the site Si 2b, beside 4 C (hexagonal). It lowers its site's symmetry to the point group m. Another site or form lies close, and the other methods might prefer it. In HSE06, r²SCAN, TASK and LAK it has a moment. In HSE06, r²SCAN, TASK and LAK other states lie between the host's edges, so the cell's own gap is narrower.", "r²SCAN": 0.44}, {"member": "Mg", "note": "It takes the site Si 2a, beside 4 C (quasi-cubic). Another site or form lies close, and the other methods might prefer it. In HSE06, r²SCAN, TASK and LAK it has a moment. In r²SCAN, TASK and LAK a band edge isn't well defined. In HSE06 other states lie between the host's edges, so the cell's own gap is narrower.", "r²SCAN": 2.46}, {"member": "Al", "note": "It takes the site Si 2b, beside 4 C (hexagonal). Another site or form lies close, and the other methods might prefer it.", "r²SCAN": 1.17}, {"member": "P", "note": "It takes the site Si 2a, beside 4 C (quasi-cubic). Another site or form lies close, and the other methods might prefer it.", "r²SCAN": -0.63}, {"member": "S", "note": "It takes the site Si 2b, beside 4 C (hexagonal). It lowers its site's symmetry to the point group m. Another site or form lies close, and the other methods might prefer it. In r²SCAN and TASK a band edge isn't well defined. In HSE06 and LAK other states lie between the host's edges, so the cell's own gap is narrower.", "r²SCAN": 0.85}, {"member": "Ti", "note": "It takes the site Si 2a, beside 4 C (quasi-cubic). Another site or form lies close, and the other methods might prefer it.", "r²SCAN": 1.8}, {"member": "V", "note": "It takes the site Si 2a, beside 4 C (quasi-cubic). It lowers its site's symmetry to the point group m. Another site or form lies close, and the other methods might prefer it. In HSE06, r²SCAN, TASK and LAK it has a moment. In TASK a band edge isn't well defined. In HSE06, r²SCAN and LAK other states lie between the host's edges, so the cell's own gap is narrower.", "r²SCAN": 1.32}, {"member": "Mn", "note": "It takes the site Si 2a, beside 4 C (quasi-cubic). Another site or form lies close, and the other methods might prefer it. In HSE06, r²SCAN, TASK and LAK it has a moment. In r²SCAN and LAK a band edge isn't well defined.", "r²SCAN": 1.0}, {"member": "Zn", "note": "It takes the site Si 2b, beside 4 C (hexagonal). Another site or form lies close, and the other methods might prefer it. In HSE06, r²SCAN, TASK and LAK it has a moment. In HSE06, r²SCAN, TASK and LAK a band edge isn't well defined.", "r²SCAN": 1.58}, {"member": "Ga", "note": "It takes the site Si 2b, beside 4 C (hexagonal). Another site or form lies close, and the other methods might prefer it.", "r²SCAN": 1.42}, {"member": "Ge", "note": "It takes the site Si 2b, beside 4 C (hexagonal). Another site or form lies close, and the other methods might prefer it.", "r²SCAN": 1.02}, {"member": "As", "note": "It takes the site Si 2a, beside 4 C (quasi-cubic). Another site or form lies close, and the other methods might prefer it.", "r²SCAN": 0.96}, {"member": "Se", "note": "It takes the site Si 2a, beside 4 C (quasi-cubic). Another site or form lies close, and the other methods might prefer it. In HSE06, r²SCAN, TASK and LAK other states lie between the host's edges, so the cell's own gap is narrower.", "r²SCAN": 3.1}, {"member": "Cd", "note": "It takes the site Si 2a, beside 4 C (quasi-cubic). Another site or form lies close, and the other methods might prefer it. In HSE06, r²SCAN, TASK and LAK it has a moment. In r²SCAN, TASK and LAK a band edge isn't well defined.", "r²SCAN": 3.55}, {"member": "In", "note": "It takes the site Si 2b, beside 4 C (hexagonal). Another site or form lies close, and the other methods might prefer it. In HSE06 it has a moment. In HSE06, r²SCAN, TASK and LAK its carriers are neither clearly free nor clearly bound. In HSE06, r²SCAN, TASK and LAK a band edge isn't well defined.", "r²SCAN": 3.49}, {"member": "Sn", "note": "It takes the site Si 2b, beside 4 C (hexagonal). Another site or form lies close, and the other methods might prefer it.", "r²SCAN": 3.26}, {"member": "Sb", "note": "It takes the site Si 2b, beside 4 C (hexagonal). Another site or form lies close, and the other methods might prefer it.", "r²SCAN": 3.18}, {"member": "Te", "note": "It takes the site Si 2b, beside 4 C (hexagonal). Another site or form lies close, and the other methods might prefer it. In HSE06, r²SCAN, TASK and LAK other states lie between the host's edges, so the cell's own gap is narrower.", "r²SCAN": 3.74}, {"member": "Tl", "note": "It takes the site Si 2b, beside 4 C (hexagonal). Another site or form lies close, and the other methods might prefer it. In HSE06, r²SCAN, TASK and LAK it has a moment. In r²SCAN and TASK its carriers are neither clearly free nor clearly bound. In HSE06, r²SCAN, TASK and LAK a band edge isn't well defined.", "r²SCAN": 4.08}, {"member": "Pb", "note": "It takes the site Si 2b, beside 4 C (hexagonal). Another site or form lies close, and the other methods might prefer it.", "r²SCAN": 4.19}, {"member": "Bi", "note": "It takes the site Si 2a, beside 4 C (quasi-cubic). Another site or form lies close, and the other methods might prefer it. In HSE06 it has a moment. In r²SCAN its carriers are neither clearly free nor clearly bound. In r²SCAN a band edge isn't well defined. In HSE06 other states lie between the host's edges, so the cell's own gap is narrower.", "r²SCAN": 4.91}]}, {"quantity": "the Fermi level's depth into the valence band, in eV", "methods_and_checks": ["Plane-wave PAW calculations in VASP 6.6.1 (our patched build) of ordered supercells with the undoped lattice, on r²SCAN's structures (with rVV10 in a layered host), with no spin–orbit coupling. Our own script unfolds their bands onto the host's. The rise of the absorption edge, or of the Fermi level over the valence edge, missed our check: for 10 donors in oxides and GaN, HSE06's was always above the measured one, by a median of 0.24 eV, or 82%, and the meta-GGAs' by 0.23 to 0.29 eV. It had the right order in 39 of the 41 pairs of one lab's samples that differ by over 0.05 eV. Between two shapes of cell, for 120 donors and acceptors in r²SCAN, the dopant's effect on the Fermi level differed by a median of 0.006 eV (2% of its depth), and for one in ten by over 0.04 eV (9%). Its effect on the mass differed by under 4% of the mass for nine in ten."], "members": [{"member": "B", "note": "It takes the site Si 2b, beside 4 C (hexagonal). Another site or form lies close, and the other methods might prefer it.", "HSE06": 0.141, "r²SCAN": 0.128, "TASK": 0.132, "LAK": 0.13}, {"member": "Al", "note": "It takes the site Si 2b, beside 4 C (hexagonal). Another site or form lies close, and the other methods might prefer it.", "HSE06": 0.131, "r²SCAN": 0.119, "TASK": 0.124, "LAK": 0.121}, {"member": "Ga", "note": "It takes the site Si 2b, beside 4 C (hexagonal). Another site or form lies close, and the other methods might prefer it.", "HSE06": 0.125, "r²SCAN": 0.115, "TASK": 0.119, "LAK": 0.114}], "agreement": {"margin": 0.03, "all methods": {"on_each_member's_sign": {"agree": 3, "disagree": 0}, "on_each_pair's_order": {"agree": 0, "disagree": 0, "too_close_to_tell": 3}}, "r²SCAN against HSE06": {"on_each_member's_sign": {"agree": 3, "disagree": 0}, "on_each_pair's_order": {"agree": 0, "disagree": 0, "too_close_to_tell": 3}, "mean_difference": -0.0117, "mean_absolute_difference_as_percent_of_the_mean_size": 8.8, "mean_absolute_difference_in_changes_between_members_as_percent_of_their_mean_size": null}, "TASK against HSE06": {"on_each_member's_sign": {"agree": 3, "disagree": 0}, "on_each_pair's_order": {"agree": 0, "disagree": 0, "too_close_to_tell": 3}, "mean_difference": -0.00733, "mean_absolute_difference_as_percent_of_the_mean_size": 5.5, "mean_absolute_difference_in_changes_between_members_as_percent_of_their_mean_size": null}, "LAK against HSE06": {"on_each_member's_sign": {"agree": 3, "disagree": 0}, "on_each_pair's_order": {"agree": 0, "disagree": 0, "too_close_to_tell": 3}, "mean_difference": -0.0107, "mean_absolute_difference_as_percent_of_the_mean_size": 8.1, "mean_absolute_difference_in_changes_between_members_as_percent_of_their_mean_size": null}}}, {"quantity": "the holes' optical mass, in free electron masses", "methods_and_checks": ["Plane-wave PAW calculations in VASP 6.6.1 (our patched build) of ordered supercells with the undoped lattice, on r²SCAN's structures (with rVV10 in a layered host), with no spin–orbit coupling. Our own script unfolds their bands onto the host's. The masses missed our check against measured plasma energies: for 10 pairs of host and dopant, HSE06's median error was 32%, and the meta-GGAs' 19 to 34%. In HSE06, Mo in In₂O₃ got no mass, and counts as a miss. P in Ge was within 1%, Sn in In₂O₃ about 10% too light, C in GaAs 45% too heavy, and Nb in SrTiO₃ 65% too light. Two labs' masses for Al in ZnO themselves differ by a factor of 1.8. Between two shapes of cell, for 120 donors and acceptors in r²SCAN, the dopant's effect on the Fermi level differed by a median of 0.006 eV (2% of its depth), and for one in ten by over 0.04 eV (9%). Its effect on the mass differed by under 4% of the mass for nine in ten."], "members": [{"member": "B", "note": "It takes the site Si 2b, beside 4 C (hexagonal). Another site or form lies close, and the other methods might prefer it.", "HSE06": 1.02, "r²SCAN": 1.1, "TASK": 1.04, "LAK": 1.09}, {"member": "Al", "note": "It takes the site Si 2b, beside 4 C (hexagonal). Another site or form lies close, and the other methods might prefer it.", "HSE06": 1.08, "r²SCAN": 1.17, "TASK": 1.11, "LAK": 1.16}, {"member": "Ga", "note": "It takes the site Si 2b, beside 4 C (hexagonal). Another site or form lies close, and the other methods might prefer it.", "HSE06": 1.09, "r²SCAN": 1.18, "TASK": 1.11, "LAK": 1.18}], "agreement": {"margin": 0.09, "all methods": {"on_each_member's_sign": {"agree": 3, "disagree": 0}, "on_each_pair's_order": {"agree": 0, "disagree": 0, "too_close_to_tell": 3}}, "r²SCAN against HSE06": {"on_each_member's_sign": {"agree": 3, "disagree": 0}, "on_each_pair's_order": {"agree": 0, "disagree": 0, "too_close_to_tell": 3}, "mean_difference": 0.0867, "mean_absolute_difference_as_percent_of_the_mean_size": 8.2, "mean_absolute_difference_in_changes_between_members_as_percent_of_their_mean_size": null}, "TASK against HSE06": {"on_each_member's_sign": {"agree": 3, "disagree": 0}, "on_each_pair's_order": {"agree": 0, "disagree": 0, "too_close_to_tell": 3}, "mean_difference": 0.0233, "mean_absolute_difference_as_percent_of_the_mean_size": 2.2, "mean_absolute_difference_in_changes_between_members_as_percent_of_their_mean_size": null}, "LAK against HSE06": {"on_each_member's_sign": {"agree": 3, "disagree": 0}, "on_each_pair's_order": {"agree": 0, "disagree": 0, "too_close_to_tell": 3}, "mean_difference": 0.08, "mean_absolute_difference_as_percent_of_the_mean_size": 7.5, "mean_absolute_difference_in_changes_between_members_as_percent_of_their_mean_size": null}}}, {"quantity": "the holes' optical mass over that of the undoped host's rigid bands with as many, less one, in %", "methods_and_checks": ["Plane-wave PAW calculations in VASP 6.6.1 (our patched build) of ordered supercells with the undoped lattice, on r²SCAN's structures (with rVV10 in a layered host), with no spin–orbit coupling. Our own script unfolds their bands onto the host's. Between two shapes of cell, for 120 donors and acceptors in r²SCAN, the dopant's effect on the Fermi level differed by a median of 0.006 eV (2% of its depth), and for one in ten by over 0.04 eV (9%). Its effect on the mass differed by under 4% of the mass for nine in ten."], "members": [{"member": "B", "note": "It takes the site Si 2b, beside 4 C (hexagonal). Another site or form lies close, and the other methods might prefer it.", "HSE06": -4.0, "r²SCAN": 0.0, "TASK": 0.0, "LAK": 0.0}, {"member": "Al", "note": "It takes the site Si 2b, beside 4 C (hexagonal). Another site or form lies close, and the other methods might prefer it.", "HSE06": 2.0, "r²SCAN": 6.0, "TASK": 6.0, "LAK": 7.0}, {"member": "Ga", "note": "It takes the site Si 2b, beside 4 C (hexagonal). Another site or form lies close, and the other methods might prefer it.", "HSE06": 4.0, "r²SCAN": 7.0, "TASK": 7.0, "LAK": 9.0}], "agreement": {"margin": 8.0, "all methods": {"on_each_member's_sign": {"agree": 0, "disagree": 0, "too_close_to_tell": 3}, "on_each_pair's_order": {"agree": 0, "disagree": 0, "too_close_to_tell": 3}}, "r²SCAN against HSE06": {"on_each_member's_sign": {"agree": 0, "disagree": 0, "too_close_to_tell": 3}, "on_each_pair's_order": {"agree": 0, "disagree": 0, "too_close_to_tell": 3}, "mean_difference": 3.67, "mean_absolute_difference_as_percent_of_the_mean_size": null, "mean_absolute_difference_in_changes_between_members_as_percent_of_their_mean_size": null}, "TASK against HSE06": {"on_each_member's_sign": {"agree": 0, "disagree": 0, "too_close_to_tell": 3}, "on_each_pair's_order": {"agree": 0, "disagree": 0, "too_close_to_tell": 3}, "mean_difference": 3.67, "mean_absolute_difference_as_percent_of_the_mean_size": null, "mean_absolute_difference_in_changes_between_members_as_percent_of_their_mean_size": null}, "LAK against HSE06": {"on_each_member's_sign": {"agree": 0, "disagree": 0, "too_close_to_tell": 3}, "on_each_pair's_order": {"agree": 0, "disagree": 0, "too_close_to_tell": 3}, "mean_difference": 4.67, "mean_absolute_difference_as_percent_of_the_mean_size": null, "mean_absolute_difference_in_changes_between_members_as_percent_of_their_mean_size": null}}}, {"quantity": "the scattering potential for holes, in eV Å³", "methods_and_checks": ["Plane-wave PAW calculations in VASP 6.6.1 (our patched build) of ordered supercells with the undoped lattice, on r²SCAN's structures (with rVV10 in a layered host), with no spin–orbit coupling. Our own script unfolds their bands onto the host's. The array folds host states near the valence edge onto each other, and the dopant's self-consistent potential mixes them. The scattering potential is the root-mean-square matrix element between those that first become nearly level, about 0.14 eV from the edge and 0.59 Å⁻¹ apart, times the cell's volume. Where a second band is nearly level at the same wavevector, the mean includes the element with it too, which may be zero by symmetry. In the Born approximation the rate of scattering between them goes as its square. It isn't a mobility, and says nothing of scattering between other states. It's left out where the dopant mixes them strongly with further levels. It hasn't been checked against measurements."], "members": [{"member": "B", "note": "It takes the site Si 2b, beside 4 C (hexagonal). Another site or form lies close, and the other methods might prefer it.", "HSE06": 90.0, "r²SCAN": 77.0, "TASK": 82.0, "LAK": 81.0}, {"member": "Al", "note": "It takes the site Si 2b, beside 4 C (hexagonal). Another site or form lies close, and the other methods might prefer it.", "HSE06": 92.0, "r²SCAN": 77.0, "TASK": 77.0, "LAK": 81.0}, {"member": "Ga", "note": "It takes the site Si 2b, beside 4 C (hexagonal). Another site or form lies close, and the other methods might prefer it.", "HSE06": 130.0, "r²SCAN": 110.0, "TASK": 110.0, "LAK": 110.0}], "agreement": {"margin": 10.0, "all methods": {"on_each_member's_sign": {"agree": 3, "disagree": 0}, "on_each_pair's_order": {"agree": 2, "disagree": 0, "too_close_to_tell": 1}}, "r²SCAN against HSE06": {"on_each_member's_sign": {"agree": 3, "disagree": 0}, "on_each_pair's_order": {"agree": 2, "disagree": 0, "too_close_to_tell": 1}, "mean_difference": -16.0, "mean_absolute_difference_as_percent_of_the_mean_size": 15.4, "mean_absolute_difference_in_changes_between_members_as_percent_of_their_mean_size": 17.5}, "TASK against HSE06": {"on_each_member's_sign": {"agree": 3, "disagree": 0}, "on_each_pair's_order": {"agree": 2, "disagree": 0, "too_close_to_tell": 1}, "mean_difference": -14.3, "mean_absolute_difference_as_percent_of_the_mean_size": 13.8, "mean_absolute_difference_in_changes_between_members_as_percent_of_their_mean_size": 30.0}, "LAK against HSE06": {"on_each_member's_sign": {"agree": 3, "disagree": 0}, "on_each_pair's_order": {"agree": 2, "disagree": 0, "too_close_to_tell": 1}, "mean_difference": -13.3, "mean_absolute_difference_as_percent_of_the_mean_size": 12.8, "mean_absolute_difference_in_changes_between_members_as_percent_of_their_mean_size": 27.5}}}, {"quantity": "the scattering potential for electrons, in eV Å³", "methods_and_checks": ["Plane-wave PAW calculations in VASP 6.6.1 (our patched build) of ordered supercells with the undoped lattice, on r²SCAN's structures (with rVV10 in a layered host), with no spin–orbit coupling. Our own script unfolds their bands onto the host's. The array folds host states near the conduction edge onto each other, and the dopant's self-consistent potential mixes them. The scattering potential is the root-mean-square matrix element between those that first become nearly level, about 0.00 eV from the edge and 1.18 Å⁻¹ apart, times the cell's volume. Where a second band is nearly level at the same wavevector, the mean includes the element with it too, which may be zero by symmetry. In the Born approximation the rate of scattering between them goes as its square. It isn't a mobility, and says nothing of scattering between other states. It's left out where the dopant mixes them strongly with further levels. It hasn't been checked against measurements."], "members": [{"member": "N", "note": "It takes the site Si 2a, beside 4 C (quasi-cubic). It lowers its site's symmetry to the point group m. Another site or form lies close, and the other methods might prefer it. In HSE06, r²SCAN, TASK and LAK it has a moment. In HSE06, r²SCAN, TASK and LAK a band edge isn't well defined.", "HSE06": 40.0}, {"member": "O", "note": "It takes the site Si 2b, beside 4 C (hexagonal). It lowers its site's symmetry to the point group m. Another site or form lies close, and the other methods might prefer it. In HSE06, r²SCAN, TASK and LAK it has a moment. In HSE06, r²SCAN, TASK and LAK other states lie between the host's edges, so the cell's own gap is narrower.", "HSE06": 30.0, "r²SCAN": 31.0, "TASK": 33.0, "LAK": 32.0}, {"member": "P", "note": "It takes the site Si 2a, beside 4 C (quasi-cubic). Another site or form lies close, and the other methods might prefer it.", "HSE06": 22.0, "r²SCAN": 18.0, "TASK": 21.0, "LAK": 20.0}, {"member": "Ti", "note": "It takes the site Si 2a, beside 4 C (quasi-cubic). Another site or form lies close, and the other methods might prefer it.", "r²SCAN": 38.0, "TASK": 42.0}, {"member": "Mn", "note": "It takes the site Si 2a, beside 4 C (quasi-cubic). Another site or form lies close, and the other methods might prefer it. In HSE06, r²SCAN, TASK and LAK it has a moment. In r²SCAN and LAK a band edge isn't well defined.", "HSE06": 28.0, "TASK": 25.0}, {"member": "Ge", "note": "It takes the site Si 2b, beside 4 C (hexagonal). Another site or form lies close, and the other methods might prefer it.", "HSE06": 5.0, "r²SCAN": 5.0, "TASK": 5.0, "LAK": 5.0}, {"member": "As", "note": "It takes the site Si 2a, beside 4 C (quasi-cubic). Another site or form lies close, and the other methods might prefer it.", "TASK": 28.0}, {"member": "Se", "note": "It takes the site Si 2a, beside 4 C (quasi-cubic). Another site or form lies close, and the other methods might prefer it. In HSE06, r²SCAN, TASK and LAK other states lie between the host's edges, so the cell's own gap is narrower.", "HSE06": 12.0, "r²SCAN": 13.0, "TASK": 15.0}, {"member": "Sn", "note": "It takes the site Si 2b, beside 4 C (hexagonal). Another site or form lies close, and the other methods might prefer it.", "HSE06": 10.0, "r²SCAN": 10.0, "TASK": 10.0, "LAK": 10.0}, {"member": "Sb", "note": "It takes the site Si 2b, beside 4 C (hexagonal). Another site or form lies close, and the other methods might prefer it.", "HSE06": 3.0, "r²SCAN": 3.0, "LAK": 2.0}, {"member": "Pb", "note": "It takes the site Si 2b, beside 4 C (hexagonal). Another site or form lies close, and the other methods might prefer it.", "HSE06": 19.0, "r²SCAN": 19.0, "TASK": 19.0, "LAK": 20.0}], "agreement": {"margin": 10.0, "all methods": {"on_each_member's_sign": {"agree": 6, "disagree": 0, "too_close_to_tell": 3}, "on_each_pair's_order": {"agree": 16, "disagree": 0, "too_close_to_tell": 17}}, "TASK against HSE06": {"on_each_member's_sign": {"agree": 5, "disagree": 0, "too_close_to_tell": 2}, "on_each_pair's_order": {"agree": 9, "disagree": 0, "too_close_to_tell": 12}, "mean_difference": 0.286, "mean_absolute_difference_as_percent_of_the_mean_size": 7.9, "mean_absolute_difference_in_changes_between_members_as_percent_of_their_mean_size": 21.5}, "r²SCAN against HSE06": {"on_each_member's_sign": {"agree": 4, "disagree": 0, "too_close_to_tell": 3}, "on_each_pair's_order": {"agree": 9, "disagree": 0, "too_close_to_tell": 12}, "mean_difference": -0.286, "mean_absolute_difference_as_percent_of_the_mean_size": 5.9, "mean_absolute_difference_in_changes_between_members_as_percent_of_their_mean_size": 13.7}, "LAK against HSE06": {"on_each_member's_sign": {"agree": 3, "disagree": 0, "too_close_to_tell": 3}, "on_each_pair's_order": {"agree": 8, "disagree": 0, "too_close_to_tell": 7}, "mean_difference": 0.0, "mean_absolute_difference_as_percent_of_the_mean_size": 6.7, "mean_absolute_difference_in_changes_between_members_as_percent_of_their_mean_size": 13.3}}}, {"quantity": "the Fermi level's depth into the conduction band, in eV", "methods_and_checks": ["Plane-wave PAW calculations in VASP 6.6.1 (our patched build) of ordered supercells with the undoped lattice, on r²SCAN's structures (with rVV10 in a layered host), with no spin–orbit coupling. Our own script unfolds their bands onto the host's. The rise of the absorption edge, or of the Fermi level over the valence edge, missed our check: for 10 donors in oxides and GaN, HSE06's was always above the measured one, by a median of 0.24 eV, or 82%, and the meta-GGAs' by 0.23 to 0.29 eV. It had the right order in 39 of the 41 pairs of one lab's samples that differ by over 0.05 eV. Between two shapes of cell, for 120 donors and acceptors in r²SCAN, the dopant's effect on the Fermi level differed by a median of 0.006 eV (2% of its depth), and for one in ten by over 0.04 eV (9%). Its effect on the mass differed by under 4% of the mass for nine in ten."], "members": [{"member": "P", "note": "It takes the site Si 2a, beside 4 C (quasi-cubic). Another site or form lies close, and the other methods might prefer it.", "HSE06": 0.271, "r²SCAN": 0.27, "TASK": 0.311, "LAK": 0.264}, {"member": "As", "note": "It takes the site Si 2a, beside 4 C (quasi-cubic). Another site or form lies close, and the other methods might prefer it.", "HSE06": 0.275, "r²SCAN": 0.274, "TASK": 0.313, "LAK": 0.268}, {"member": "Sb", "note": "It takes the site Si 2b, beside 4 C (hexagonal). Another site or form lies close, and the other methods might prefer it.", "HSE06": 0.286, "r²SCAN": 0.283, "TASK": 0.327, "LAK": 0.278}], "agreement": {"margin": 0.03, "all methods": {"on_each_member's_sign": {"agree": 3, "disagree": 0}, "on_each_pair's_order": {"agree": 0, "disagree": 0, "too_close_to_tell": 3}}, "r²SCAN against HSE06": {"on_each_member's_sign": {"agree": 3, "disagree": 0}, "on_each_pair's_order": {"agree": 0, "disagree": 0, "too_close_to_tell": 3}, "mean_difference": -0.00167, "mean_absolute_difference_as_percent_of_the_mean_size": 0.6, "mean_absolute_difference_in_changes_between_members_as_percent_of_their_mean_size": null}, "TASK against HSE06": {"on_each_member's_sign": {"agree": 3, "disagree": 0}, "on_each_pair's_order": {"agree": 0, "disagree": 0, "too_close_to_tell": 3}, "mean_difference": 0.0397, "mean_absolute_difference_as_percent_of_the_mean_size": 14.3, "mean_absolute_difference_in_changes_between_members_as_percent_of_their_mean_size": null}, "LAK against HSE06": {"on_each_member's_sign": {"agree": 3, "disagree": 0}, "on_each_pair's_order": {"agree": 0, "disagree": 0, "too_close_to_tell": 3}, "mean_difference": -0.00733, "mean_absolute_difference_as_percent_of_the_mean_size": 2.6, "mean_absolute_difference_in_changes_between_members_as_percent_of_their_mean_size": null}}}, {"quantity": "the electrons' optical mass, in free electron masses", "methods_and_checks": ["Plane-wave PAW calculations in VASP 6.6.1 (our patched build) of ordered supercells with the undoped lattice, on r²SCAN's structures (with rVV10 in a layered host), with no spin–orbit coupling. Our own script unfolds their bands onto the host's. The masses missed our check against measured plasma energies: for 10 pairs of host and dopant, HSE06's median error was 32%, and the meta-GGAs' 19 to 34%. In HSE06, Mo in In₂O₃ got no mass, and counts as a miss. P in Ge was within 1%, Sn in In₂O₃ about 10% too light, C in GaAs 45% too heavy, and Nb in SrTiO₃ 65% too light. Two labs' masses for Al in ZnO themselves differ by a factor of 1.8. Between two shapes of cell, for 120 donors and acceptors in r²SCAN, the dopant's effect on the Fermi level differed by a median of 0.006 eV (2% of its depth), and for one in ten by over 0.04 eV (9%). Its effect on the mass differed by under 4% of the mass for nine in ten."], "members": [{"member": "P", "note": "It takes the site Si 2a, beside 4 C (quasi-cubic). Another site or form lies close, and the other methods might prefer it.", "HSE06": 0.427, "r²SCAN": 0.441, "TASK": 0.424, "LAK": 0.454}, {"member": "As", "note": "It takes the site Si 2a, beside 4 C (quasi-cubic). Another site or form lies close, and the other methods might prefer it.", "HSE06": 0.432, "r²SCAN": 0.455, "TASK": 0.44, "LAK": 0.46}, {"member": "Sb", "note": "It takes the site Si 2b, beside 4 C (hexagonal). Another site or form lies close, and the other methods might prefer it.", "HSE06": 0.411, "r²SCAN": 0.425, "TASK": 0.413, "LAK": 0.436}], "agreement": {"margin": 0.03, "all methods": {"on_each_member's_sign": {"agree": 3, "disagree": 0}, "on_each_pair's_order": {"agree": 0, "disagree": 0, "too_close_to_tell": 3}}, "r²SCAN against HSE06": {"on_each_member's_sign": {"agree": 3, "disagree": 0}, "on_each_pair's_order": {"agree": 0, "disagree": 0, "too_close_to_tell": 3}, "mean_difference": 0.017, "mean_absolute_difference_as_percent_of_the_mean_size": 4.0, "mean_absolute_difference_in_changes_between_members_as_percent_of_their_mean_size": null}, "TASK against HSE06": {"on_each_member's_sign": {"agree": 3, "disagree": 0}, "on_each_pair's_order": {"agree": 0, "disagree": 0, "too_close_to_tell": 3}, "mean_difference": 0.00233, "mean_absolute_difference_as_percent_of_the_mean_size": 1.0, "mean_absolute_difference_in_changes_between_members_as_percent_of_their_mean_size": null}, "LAK against HSE06": {"on_each_member's_sign": {"agree": 3, "disagree": 0}, "on_each_pair's_order": {"agree": 0, "disagree": 0, "too_close_to_tell": 3}, "mean_difference": 0.0267, "mean_absolute_difference_as_percent_of_the_mean_size": 6.3, "mean_absolute_difference_in_changes_between_members_as_percent_of_their_mean_size": null}}}, {"quantity": "the electrons' optical mass over that of the undoped host's rigid bands with as many, less one, in %", "methods_and_checks": ["Plane-wave PAW calculations in VASP 6.6.1 (our patched build) of ordered supercells with the undoped lattice, on r²SCAN's structures (with rVV10 in a layered host), with no spin–orbit coupling. Our own script unfolds their bands onto the host's. Between two shapes of cell, for 120 donors and acceptors in r²SCAN, the dopant's effect on the Fermi level differed by a median of 0.006 eV (2% of its depth), and for one in ten by over 0.04 eV (9%). Its effect on the mass differed by under 4% of the mass for nine in ten."], "members": [{"member": "P", "note": "It takes the site Si 2a, beside 4 C (quasi-cubic). Another site or form lies close, and the other methods might prefer it.", "HSE06": 4.0, "r²SCAN": 5.0, "TASK": 4.0, "LAK": 5.0}, {"member": "As", "note": "It takes the site Si 2a, beside 4 C (quasi-cubic). Another site or form lies close, and the other methods might prefer it.", "HSE06": 5.0, "r²SCAN": 9.0, "TASK": 8.0, "LAK": 6.0}, {"member": "Sb", "note": "It takes the site Si 2b, beside 4 C (hexagonal). Another site or form lies close, and the other methods might prefer it.", "HSE06": 0.0, "r²SCAN": 1.0, "TASK": 2.0, "LAK": 1.0}], "agreement": {"margin": 8.0, "all methods": {"on_each_member's_sign": {"agree": 0, "disagree": 0, "too_close_to_tell": 3}, "on_each_pair's_order": {"agree": 0, "disagree": 0, "too_close_to_tell": 3}}, "r²SCAN against HSE06": {"on_each_member's_sign": {"agree": 0, "disagree": 0, "too_close_to_tell": 3}, "on_each_pair's_order": {"agree": 0, "disagree": 0, "too_close_to_tell": 3}, "mean_difference": 2.0, "mean_absolute_difference_as_percent_of_the_mean_size": null, "mean_absolute_difference_in_changes_between_members_as_percent_of_their_mean_size": null}, "TASK against HSE06": {"on_each_member's_sign": {"agree": 0, "disagree": 0, "too_close_to_tell": 3}, "on_each_pair's_order": {"agree": 0, "disagree": 0, "too_close_to_tell": 3}, "mean_difference": 1.67, "mean_absolute_difference_as_percent_of_the_mean_size": null, "mean_absolute_difference_in_changes_between_members_as_percent_of_their_mean_size": null}, "LAK against HSE06": {"on_each_member's_sign": {"agree": 0, "disagree": 0, "too_close_to_tell": 3}, "on_each_pair's_order": {"agree": 0, "disagree": 0, "too_close_to_tell": 3}, "mean_difference": 1.0, "mean_absolute_difference_as_percent_of_the_mean_size": null, "mean_absolute_difference_in_changes_between_members_as_percent_of_their_mean_size": null}}}]}